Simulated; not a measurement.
{"what": "The passage of one Li atom through monolayer 1H-MoS₂ with one S vacancy in the upper face, at 4% biaxial tension.", "series": ["Metals through monolayer 1H-MoS₂ with one S vacancy in the upper face, at 4% biaxial tension (the metal changes)", "Li through monolayer 1H-MoS₂ with one S vacancy in the upper face, under biaxial tension (the strain changes)"], "method": "Plane-wave PAW DFT in our DFT code, with a smooth cutoff about 450 eV, Gaussian smearing of 0.01 eV, a dipole correction and a search for lower electronic states at each minimum and top. Structures, and every value that names no other method, are from r²SCAN+rVV10 on Γ alone, at its own lattice constant. The values of HSE06+rVV10, rev-vdW-DF2, RPBE are single points at those structures, and not their own minima or saddles. HSE06's rVV10 has our DFT code's own fitted damping. RPBE has no dispersion. Each value under energies includes the change that r²SCAN+rVV10 gave on a Γ-centred 3×3 k-mesh. The periodic cell is neutral, with one guest, and the sheet free-standing, with no substrate, metal film or field. Energies are static, with no zero-point or thermal terms, and with collinear spin and no spin–orbit coupling.", "search": "The learned potential PET-MAD-S 1.6 proposed the structures: it dropped the atom on up to ten spots of each face (or of one, where they're alike) and put it at 16 random places in the sheet, all within 2.5 Å of the defect's middle, and relaxed 10 ways through, of which 2 had their minima relaxed in DFT. The minima and tops given here were then relaxed in r²SCAN+rVV10, with every atom free and the cell fixed, the tops by a climbing elastic band. The atom was also dropped into the widest channel in r²SCAN+rVV10 itself. The path is the lowest over all those hops, which may be joined through copies by symmetry. Hops that looked far lower than the highest weren't climbed. No path was tried on which the atom stays behind in place of one of the sheet's, so a lower route may exist. The landings and the path were chosen on the coarser k-mesh. In choosing the deepest minimum, three more within 0.15 eV of the lowest were also compared on the finer one.", "lab_check": "The barriers are unchecked, as we found no measured one for a metal's passage through a known opening. Against related measurements, mostly on supported sheets or bulk crystals, r²SCAN+rVV10 missed two of our marks. Taking a top under the free atom's energy plus 0.3 eV as passable, it gave 4 of 5 reported outcomes (3 of them inferred with DFT's help), but not the only one that was blocked, Au at bilayer silica. For K on graphene it gave a binding 46% (0.46 eV) stronger, and a height just over 7% lower, than those on graphite, against marks of 25% and 7%. It met our marks on 6 bond lengths in graphene's holes (1.2% off on average; 4 are EXAFS fits of N-doped carbon powders) and on adatoms' sites and magnetism (5 of 6 right, but not Co's site).", "known_errors": "The search can miss a lower path or minimum. A second one, with other random starts and twice the effort, moved 5 of 58 random cases' barriers by over 0.1 eV: one down by 0.4 eV (53%), and four up by 8 to 14%. Another learned potential led DFT to a barrier over 0.1 eV lower in 2 of 27 (by 4 to 5%), and to such a deeper minimum in 1 of 28 (by 7% of its binding). Cells about twice as large moved 10 barriers by 0.05 eV on average (1.5% of their mean, but 45% of the smallest), and their binding energies by up to 7%, though the cases that depend most on the k-mesh weren't among them. In 4 cases VASP, on the same structures, differed by up to 0.02 eV in the barrier (at most 8%) and up to 0.13 eV in the binding energy (29% of that one).", "definitions": "A minimum counts if the guest has pulled none of the sheet's atoms from its place and lies within 3.3 Å of the defect's axis, or else only where no other was found. A landing is the lowest such one that an atom dropped from that side relaxed into, which can lie within the sheet, or at which the proposed paths stopped at over 2.1 Å from the middle on that side, if the way from there has the same top. A barrier is the path's top over that landing, so it leaves out the energy to get away again afterwards. The binding energy is the free atom's and the empty sheet's, less that of the deepest minimum that counts, which needn't lie on the path. A height is over the sheet's middle plane, as that lies about the atom. The solid metal is bcc Li.", "empty_sheet": {"cell": "Mo27S53", "unstrained_lattice_constant_A": 3.172, "faces_are_alike": false, "widest_straight_channel_radius_to_the_nuclei_A": 1.86, "cell_moment_muB": {"r²SCAN+rVV10": 0.0, "HSE06+rVV10": 0.0, "rev-vdW-DF2": 0.0, "RPBE": 0.0}, "highest_filled_and_lowest_empty_level_from_the_upper_vacuum_eV": {"r²SCAN+rVV10": [-5.86, -5.12], "HSE06+rVV10": [-6.14, -5.01]}, "about": "This is the lowest form that was found from starts near the plain cut. One whose atoms have hopped to other sites could be lower.", "largest_move_as_the_opening_relaxed_A": 0.09}, "free_atom_moment_muB": {"r²SCAN+rVV10": 1.0, "HSE06+rVV10": 1.0, "rev-vdW-DF2": 1.0, "RPBE": 1.0}, "outcome": "In r²SCAN+rVV10 the cell's moment is 1 μB at the upper landing and 3 at the top, so the barrier assumes that the spin changes freely on the way.", "energies": {"barrier_from_above_eV": {"r²SCAN+rVV10": 3.38, "HSE06+rVV10": 2.95, "rev-vdW-DF2": 3.69, "RPBE": 3.69}, "barrier_from_below_eV": {"r²SCAN+rVV10": 3.48, "HSE06+rVV10": 3.14, "rev-vdW-DF2": 3.69, "RPBE": 3.67}, "binding_energy_eV": {"r²SCAN+rVV10": 3.09, "HSE06+rVV10": 3.38, "rev-vdW-DF2": 2.7, "RPBE": 2.45}, "top_over_the_free_atom_eV": {"r²SCAN+rVV10": 0.39, "HSE06+rVV10": -0.24, "rev-vdW-DF2": 0.99, "RPBE": 1.21}, "deepest_minimum_over_the_solid_metal_eV": {"r²SCAN+rVV10": -1.47}, "top_over_the_solid_metal_eV": {"r²SCAN+rVV10": 2.01}, "deepest_minimum_over_an_adatom_on_the_perfect_sheet_eV": {"r²SCAN+rVV10": -0.56, "HSE06+rVV10": -0.75, "rev-vdW-DF2": -0.39, "RPBE": -0.45}, "top_over_an_adatom_on_the_perfect_sheet_eV": {"r²SCAN+rVV10": 2.92, "HSE06+rVV10": 2.39, "rev-vdW-DF2": 3.3, "RPBE": 3.22}}, "agreement": {"barrier_from_above": "The 4 functionals span 0.74 eV (22% of r²SCAN+rVV10's value), and agree on the sign.", "binding_energy": "The 4 functionals span 0.93 eV (30% of r²SCAN+rVV10's value), and agree on the sign.", "top_over_the_free_atom": "The 4 functionals span 1.45 eV (372% of r²SCAN+rVV10's value), and differ in sign."}, "rates": {"about": "log₁₀ of the passages a second of an atom at the upper landing, by Arrhenius's law with an assumed, and not calculated, attempt frequency of 10¹³ per second. It leaves out getting away on the far side, and the atom's leaving by easier ways.", "at_100_C": {"r²SCAN+rVV10": -32.7, "HSE06+rVV10": -26.8, "rev-vdW-DF2": -36.8, "RPBE": -36.8, "spread_in_decades": 10.0}, "at_400_C": {"r²SCAN+rVV10": -12.3, "HSE06+rVV10": -9.1, "rev-vdW-DF2": -14.6, "RPBE": -14.6, "spread_in_decades": 5.5}}, "landing_from_above": {"height_A": 2.38, "nearest_neighbours_A": {"S": [2.55, 2.55], "Mo": [2.98, 2.98]}, "guest_hirshfeld_moment_muB": 0.02, "guest_bader_charge_e": 0.91, "largest_move_of_a_sheet_atom_A": 0.1, "cell_moment_muB": {"r²SCAN+rVV10": 1.0, "HSE06+rVV10": 1.0, "rev-vdW-DF2": 1.0, "RPBE": 1.0}, "highest_filled_and_lowest_empty_level_from_the_upper_vacuum_eV": {"r²SCAN+rVV10": [-5.42, -4.8], "HSE06+rVV10": [-5.87, -4.71]}}, "landing_from_below": {"height_A": -2.95, "nearest_neighbours_A": {"S": [2.4, 2.43, 2.44], "Mo": [2.92]}, "guest_hirshfeld_moment_muB": 0.0, "guest_bader_charge_e": 0.91, "largest_move_of_a_sheet_atom_A": 0.11, "cell_moment_muB": {"r²SCAN+rVV10": 1.0, "HSE06+rVV10": 1.0, "rev-vdW-DF2": 1.0, "RPBE": 1.0}, "highest_filled_and_lowest_empty_level_from_the_upper_vacuum_eV": {"r²SCAN+rVV10": [-5.7, -5.06], "HSE06+rVV10": [-6.22, -4.97]}}, "top_of_the_path": {"height_A": -0.07, "nearest_neighbours_A": {"Mo": [2.24, 2.33, 2.33], "S": [2.25, 2.38, 2.38, 2.4, 2.4]}, "guest_hirshfeld_moment_muB": 0.08, "guest_bader_charge_e": 0.81, "largest_move_of_a_sheet_atom_A": 0.43, "cell_moment_muB": {"r²SCAN+rVV10": 3.0, "HSE06+rVV10": 3.0, "rev-vdW-DF2": 3.0, "RPBE": 3.0}, "highest_filled_and_lowest_empty_level_from_the_upper_vacuum_eV": {"r²SCAN+rVV10": [-5.86, -5.54], "HSE06+rVV10": [-6.24, -5.57]}, "energy_of_bending_the_sheet_alone_eV": 1.9}, "path": {"about": "From above to below, in r²SCAN+rVV10, without the finer mesh. Energies count from the landing from above, and the images' include the smearing's entropy.", "steps": [{"minimum_eV": 0.0, "height_A": 2.38, "nearest_neighbours_A": {"S": [2.55, 2.55], "Mo": [2.98, 2.98]}}, {"hop": "climbed", "top_eV": 3.34, "images_height_A": [2.38, 2.02, 1.82, 1.27, 0.53, -0.07, -1.07, -2.06, -2.92], "images_eV": [0.0, 0.62, 0.95, 1.44, 2.75, 3.34, 2.69, 0.69, -0.01], "images_cell_moment_muB": [1.0, 1.0, 1.0, 1.0, 3.0, 3.0, 1.0, 1.0, 1.0]}, {"minimum_eV": -0.01, "height_A": -2.92, "nearest_neighbours_A": {"S": [2.38, 2.42, 2.42]}}, {"hop": "not climbed, as it looked far lower than the highest"}, {"minimum_eV": -0.1, "height_A": -2.95, "nearest_neighbours_A": {"S": [2.4, 2.43, 2.44], "Mo": [2.92]}}], "crosses_this_far_from_the_axis_A": 1.9, "higher_paths_tops_eV": [3.41]}, "structures": {"about": "Cartesian positions in Å, from r²SCAN+rVV10, of the guest and of 24 of the sheet's atoms about its way.", "cell": [[14.847, 8.572, 0.0], [-14.847, 8.572, 0.0], [0.0, 0.0, 17.0]], "empty": ["Mo 3.27 -1.89 -0.02", "S 4.92 -2.84 1.51", "S 4.94 -2.85 -1.52", "Mo 1.63 0.94 -0.04", "S 3.23 0.00 1.50", "S 3.29 0.02 -1.54", "Mo 4.94 0.95 0.00", "Mo -1.63 0.94 -0.04", "S 0.00 0.00 -1.51", "S -1.61 2.80 1.50", "S -1.66 2.84 -1.54", "Mo 0.00 3.77 -0.02", "S 1.61 2.80 1.50", "S 1.66 2.84 -1.54", "Mo -1.64 -4.75 0.00", "Mo -3.27 -1.89 -0.02", "S -1.62 -2.80 1.50", "S -1.62 -2.86 -1.54", "Mo 1.64 -4.75 0.00", "Mo 0.00 -1.89 -0.04", "S 1.62 -2.80 1.50", "S 1.62 -2.86 -1.54", "S -3.23 0.00 1.50", "S -3.29 0.02 -1.54"], "landing_from_above": ["Li 0.87 -0.50 2.34", "Mo 3.30 -1.90 -0.01", "S 4.94 -2.85 1.52", "S 4.96 -2.86 -1.51", "Mo 1.66 1.00 -0.11", "S 3.23 0.01 1.49", "S 3.33 -0.01 -1.55", "Mo 4.94 0.96 0.01", "Mo -1.62 0.94 -0.02", "S 0.00 0.00 -1.53", "S -1.60 2.81 1.51", "S -1.66 2.84 -1.53", "Mo 0.00 3.79 -0.02", "S 1.62 2.82 1.48", "S 1.66 2.90 -1.58", "Mo -1.66 -4.76 -0.01", "Mo -3.29 -1.89 -0.02", "S -1.64 -2.81 1.48", "S -1.68 -2.88 -1.58", "Mo 1.64 -4.76 0.01", "Mo -0.04 -1.94 -0.11", "S 1.60 -2.80 1.49", "S 1.67 -2.88 -1.55", "S -3.23 -0.02 1.51", "S -3.29 0.02 -1.53"], "landing_from_below": ["Li 1.61 0.92 -2.98", "Mo 3.29 -1.92 -0.01", "S 4.94 -2.86 1.52", "S 4.96 -2.87 -1.51", "Mo 1.69 1.01 -0.06", "S 3.26 0.00 1.48", "S 3.34 -0.02 -1.55", "Mo 4.96 0.96 -0.01", "Mo -1.69 0.98 -0.06", "S -0.01 -0.01 -1.46", "S -1.63 2.82 1.50", "S -1.67 2.88 -1.55", "Mo -0.01 3.81 -0.02", "S 1.62 2.85 1.50", "S 1.66 2.91 -1.56", "Mo -1.66 -4.77 0.00", "Mo -3.29 -1.90 -0.01", "S -1.64 -2.83 1.50", "S -1.68 -2.90 -1.56", "Mo 1.65 -4.77 -0.01", "Mo -0.02 -1.98 -0.09", "S 1.62 -2.83 1.49", "S 1.68 -2.89 -1.56", "S -3.25 0.00 1.50", "S -3.32 0.00 -1.55"], "top_of_the_path": ["Li 1.66 -0.96 -0.07", "Mo 3.60 -2.08 -0.02", "S 5.11 -2.95 1.57", "S 5.13 -2.96 -1.58", "Mo 1.73 1.37 -0.09", "S 3.23 0.00 1.43", "S 3.34 -0.03 -1.51", "Mo 4.97 0.96 0.00", "Mo -1.77 1.02 -0.04", "S 0.00 0.00 -1.25", "S -1.63 2.86 1.51", "S -1.66 2.91 -1.55", "Mo 0.00 3.88 -0.01", "S 1.66 3.04 1.55", "S 1.69 3.10 -1.63", "Mo -1.74 -4.83 -0.01", "Mo -3.36 -1.94 -0.01", "S -1.80 -2.96 1.55", "S -1.84 -3.01 -1.63", "Mo 1.66 -4.78 0.00", "Mo -0.32 -2.18 -0.09", "S 1.62 -2.80 1.43", "S 1.69 -2.88 -1.51", "S -3.29 -0.02 1.51", "S -3.35 -0.02 -1.55"]}, "run_times": ["relaxation with r²SCAN+rVV10 in our DFT code (3 atoms): 6 s on 8 vCPUs (AMD EPYC).", "starting structures, relaxed by the learned potential PET-MAD-S 1.6 (80 atoms): 50 s on 4 vCPUs (AMD EPYC).", "r²SCAN+rVV10 relaxations in our DFT code, with searches for lower electronic states, 24 runs (80 to 81 atoms): 116 to 509 s each on 16 vCPUs (AMD EPYC, Intel Xeon).", "a search for resting places and paths, by the learned potential PET-MAD-S 1.6 (81 atoms): 1,242 s on 8 vCPUs (AMD EPYC).", "r²SCAN+rVV10 climbing elastic band in our DFT code, with a search for lower electronic states at its top, 2 runs (81 atoms): 2,423 to 3,658 s each on 16 vCPUs (Intel Xeon).", "single points in our DFT code, with searches for lower electronic states, by r²SCAN+rVV10, rev-vdW-DF2, RPBE, 8 runs (1 to 81 atoms): 48 to 1,789 s each on 16 vCPUs (AMD EPYC, AMD EPYC 9755, Intel Xeon, Intel Xeon 6975P-C).", "HSE06+rVV10 single point in our DFT code, started from r²SCAN+rVV10's, with searches for lower electronic states, 3 runs (81 atoms): 38 to 83 s each on one H100.", "single points in our DFT code, with searches for lower electronic states, by r²SCAN+rVV10 (80 atoms): 1,012 s on 16 vCPUs (Intel Xeon).", "HSE06+rVV10 single point in our DFT code, started from r²SCAN+rVV10's, with searches for lower electronic states, 2 runs (1 to 80 atoms): 12 to 89 s each on one H200.", "r²SCAN+rVV10 relaxation of the solid metal in our DFT code (1 atoms): 15 s on 8 vCPUs (AMD EPYC)."]}